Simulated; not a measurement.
{"formula": "Bi2GeTe4", "space_group": "R-3m", "property": "lattice thermal conductivity", "of": {"temperature_K": 600}, "method": {"name": "the phonons' Boltzmann equation with three-phonon, four-phonon and isotope scattering, and wave-like tunnelling between branches, on forces from r²SCAN+rVV10", "program": "The DFT code, phono3py 4.13 and FourPhonon 1.3, with our own scripts for the force constants", "known_error": "In our tests near 300 K, some in PBEsol, crystals that were too anharmonic for this method or had imaginary modes came out at 0.3 to 4 times the measured value."}, "notes": ["The crystal is taken as perfectly ordered, and any mixing of its elements on one kind of site, as in a solid solution, would usually lower the conductivity, and greatly if their masses differ widely.", "Wavevectors q are in the reciprocal axes of the conventional cell.", "The vibrations are calculated without spin–orbit coupling, which can shift them with such heavy atoms.", "The remaining notes are on the crystal's structure and ground state.", "Without spin–orbit coupling, the gap in r²SCAN+rVV10 of a compound of Pb, Bi or Po can be far wider than the real one, as it is in PbTe and Bi₂Te₃.", "With spin–orbit coupling a gap in r²SCAN+rVV10 is usually too narrow, so it needn't be nearer the real one than the gap without."], "caution": "Some of these results are doubtful; see the notes after them.", "values": {"conductivity_W_per_m_K": null}, "structure": {"cell": {"a": 4.335, "c": 41.924}, "sites": [["Bi", "6c", 0, 0, 0.4225], ["Ge", "3a", 0, 0, 0], ["Te", "6c", 0, 0, 0.1308], ["Te", "6c", 0, 0, 0.294]], "relaxed_in": "r²SCAN+rVV10", "starting_structure": "a calculated one from the Materials Project"}, "ground_state": {"method": "r²SCAN+rVV10", "program": "dft", "energy_above_hull_meV_per_atom": 22, "magnetic_order": "none"}, "notes_on_the_results": {"notes": ["The conductivity isn't settled, since in displacements as large as thermal motion's at 600 K the cubic forces are 31.0% of the harmonic ones, and we trust force constants of the lattice at rest only up to 30%. The fitted force constants give no imaginary phonon.", "Its phonons' widths are on average 22.8% of their frequencies, counting none as over 100%, where we trust this perturbation theory only up to 8%. Without four-phonon scattering, whose calculated rates are unsure once they are so high, the mean width would be 12.0%. Much of the heat would pass by tunnelling between modes, which this method overestimates in a crystal of weakly bound layers, chains or molecules. The solution itself came to 0.46 W/(m K), as a mean over directions. That and the figures below may be far off, and count as no values. In our tests, crystals that were too anharmonic mostly came out at 0.4 to 0.9 times their measured conductivities, but CuI at 4 times. The force constants were fitted to the forces in 114 randomly displaced supercells, with Born charges found by perturbation theory with r²SCAN.", "By direction, the solution came to 0.52 W/(m K) in the plane of a and b, and 0.32 along c. The lowest isn't settled, since much of it is tunnelling between modes, which this method overestimates across weakly bound layers or chains.", "The heat capacity is 1.27 MJ/(m³ K). In displacements as large as classical thermal motion's, the cubic forces are 31% of the harmonic ones. The strongest bonds set that figure, which says little of a loosely held atom. Over all the modes, most of which carry little heat, the phonons' widths are on average 22.8% of their frequencies, and would be 12.0% without four-phonon scattering. Four-phonon collisions make 23% of the scattering of those that carry the heat.", "Half of the heat is carried by phonons below 24 cm⁻¹, and nine tenths below 102, in a spectrum that reaches 155. Half is carried by free paths of over 2.8 nm, in modes that hold 1.1% of the heat capacity. Half is carried by phonons that are faster than 1.3 km/s, and half by those that live longer than 2.2 ps. These medians follow whichever modes still carry the heat, so more scattering can raise them.", "By frequency, in steps of 20 cm⁻¹ from zero, the shares of the heat are 31, 33, 15, 4, 5 and 6%, with 5% above 120. By branch, counted from the lowest at each wavevector, the first 6 carry 12, 28, 24, 6, 6 and 5%, and the other 15 together 20%.", "These are the 8 modes with the largest shares of the heat on this mesh of 1,521 wavevectors, each with its number of equivalent wavevectors, its frequency, speed and lifetime, and their joint share: branch 3 at q = (0, 0, 1/3), ×2, 6 cm⁻¹, 2.2 km/s, 120 ps, 4.4%; branch 2 at q = (1/13, 0, 0), ×6, 12 cm⁻¹, 1.9 km/s, 14 ps, 4.0%; branch 2 at q = (1/13, 0, 1/3), ×6, 11 cm⁻¹, 1.6 km/s, 21 ps, 3.8%; branch 3 at q = (1/13, 0, 0), ×6, 21 cm⁻¹, 2.8 km/s, 5.0 ps, 3.1%; branch 3 at q = (0, 1/13, 1/3), ×6, 20 cm⁻¹, 2.7 km/s, 6.0 ps, 3.0%; branch 2 at q = (1/13, 0, 2/3), ×6, 11 cm⁻¹, 1.2 km/s, 27 ps, 2.1%; branch 2 at q = (0, 1/13, 1/3), ×6, 14 cm⁻¹, 1.8 km/s, 8.9 ps, 2.1%; branch 3 at q = (1/13, 0, 1/3), ×6, 22 cm⁻¹, 2.3 km/s, 5.3 ps, 2.0%. The modes nearest Γ also stand for the longer waves that the mesh misses, so their shares, and those of the lowest frequencies, depend on the mesh. The four-phonon rates are sampled at random, so the lifetime and share of a mode that is scattered mostly that way can be far off.", "It would be 17% higher without four-phonon scattering, the same with one isotope of each element, and the same by relaxation times, which treat every collision as resisting the flow. Tunnelling between modes gives 56% of it, or 0.26 W/(m K), which is left out of the shares of the heat above. Tunnelling isn't calculated again for any figure in grains, with one isotope or without four-phonon scattering. Our own correction for the longest sound waves, which phono3py's mesh samples poorly, gives 3% of the conductivity. In grains of 100 nm, whose walls scatter every phonon, it is 0.43 W/(m K), or 93% as much.", "At 600 K its phonons are strongly damped. Heat then also shifts their frequencies, which is left out, and can change the value by a third or more.", "A separate calculation of its harmonic spectrum, by frozen waves, found no imaginary mode at its own wavevectors."]}, "run_times": {"this_property": ["Drawing of randomly displaced supercells: 1 s on 4 vCPUs (AMD EPYC).", "r²SCAN+rVV10 single point, 118 runs: from 15 s (21 atoms, 24 k-points) to 82 s (35 atoms, 24 k-points) on 16 vCPUs (AMD EPYC), summing to 84 min.", "r²SCAN DFPT permittivity and Born charges with their ground state (7 atoms, 98 k-points, 864-point k-mesh for the field's response in a reduced basis): 6.4 min on 16 vCPUs (AMD EPYC).", "phono3py and FourPhonon, phonon Boltzmann transport with three-phonon scattering and randomly sampled four-phonon processes, after a fit of force constants to given forces (7 atoms, 1,521 three-phonon q-points): 5.5 min on 16 vCPUs (AMD EPYC).", "Together these used 26 vCPU-hours."]}}